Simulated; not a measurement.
{"formula": "Ag2InBSe4", "space_group": "I-4", "property": "electric field gradients and quadrupole couplings", "method": {"name": "r²SCAN", "program": "dft", "known_error": "In our tests on 74 crystals, 83 quadrupole couplings of various elements lay typically 10% from the measured ones, and within 25% four times in five, though small ones can be far off."}, "notes": ["The gradients are for atoms at rest. Vzz is the tensor's principal value of largest size. A coupling is the size of eQVzz/h, for the isotope's tabulated quadrupole moment Q (Stone, IAEA, INDC(NDS)-0833, 2021). A site's number counts its element's sites in the structure's order.", "Spin–orbit coupling is left out, which can move the gradients at and beside In. In our tests it moved some heavy elements' by next to nothing, and Bi's in Bi₂Se₃ by over half.", "The remaining notes are on the crystal's structure and ground state.", "r²SCAN puts Cu's and Ag's filled d levels too high, so such a compound's gap is typically 0.6 to 1.1 eV too narrow, and can close."], "caution": "Some of these results are doubtful; see the notes after them.", "structure": {"cell": {"a": 5.925, "c": 10.703}, "sites": [["Ag", "2a", 0, 0, 0], ["Ag", "2c", 0, 0.5, 0.25], ["In", "2b", 0, 0, 0.5], ["B", "2d", 0, 0.5, 0.75], ["Se", "8g", 0.2073, 0.2939, 0.8573]], "relaxed_in": "r²SCAN", "starting_structure": "a calculated one, made by putting other elements into a structure from the Materials Project or the Crystallography Open Database and relaxing it with the learned potential PET-OMat"}, "values": {"sites": {"Ag1": {"Vzz_1e21_V_per_m2": 0.36, "asymmetry": 0.0}, "Ag2": {"Vzz_1e21_V_per_m2": 10.6, "asymmetry": 0.0}, "In": {"Vzz_1e21_V_per_m2": -1.69, "asymmetry": 0.0, "Vzz_axis": "along c", "isotope": "115In", "quadrupole_coupling_size_MHz": 31.6, "highest_NQR_line_MHz": 5.26}, "B": {"Vzz_1e21_V_per_m2": 0.013, "asymmetry": 0.0, "isotope": "11B", "quadrupole_coupling_size_MHz": 0.013, "highest_NQR_line_MHz": 0.006}, "Se": {"Vzz_1e21_V_per_m2": 21.0, "asymmetry": 0.97}}}, "ground_state": {"method": "r²SCAN", "program": "dft", "energy_above_hull_meV_per_atom": 32, "magnetic_order": "none"}, "notes_on_the_results": {"notes": ["By Löwdin's projections, In's p orbital along the axis of Vzz holds 0.54 electrons, and the two across it 0.53 each on average. These counts move charge from anions to cations, so they compare only between sites with like neighbours, and to about 0.03 electron. So small an imbalance says little about the gradient.", "Where the asymmetry is near 1, Vzz's sign and axis say little."]}, "run_times": {"this_property": ["r²SCAN single point with electric field gradients (8 atoms, 200 k-points): 9 s on 4 vCPUs (AMD EPYC).", "r²SCAN single point (8 atoms, 200 k-points): 12 s on 4 vCPUs (AMD EPYC).", "Together these used 84 vCPU-seconds."]}}